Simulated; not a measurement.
{"series": "Ag adatoms on faces of Fe", "what_changes": "the face", "about": "These values are gathered from the members' own records, and the series may have further members that aren't given here. A pair of members is compared in the methods that have both. The methods disagree on it if two put it in opposite orders, each by more than any stated margin, and it's otherwise too close to tell if one is within that margin. Signs are counted likewise. A percentage is null where the mean size is within the margin. Agreement between methods doesn't show that they're right.", "quantities": [{"quantity": "barrier for hopping, in the easiest direction, in eV", "methods_and_checks": ["Plane-wave PAW in the DFT code. Sites and paths were searched on a learned potential that was corrected to each member's first method, and were converged in every semilocal one, while any hybrid's values are single points. A barrier for hopping is the highest saddle on the lowest route that was found from the adatom's lowest site to a copy of it, less that site's energy. On flat faces, mostly of metals, r²SCAN+rVV10's barriers have a median error of 26% against 87 measurements, which misses our mark of 20%."], "members": [{"member": "Fe(100)", "RPBE": 0.348, "r²SCAN+rVV10": 0.471}, {"member": "Fe(110)", "RPBE": 0.149, "r²SCAN+rVV10": 0.196}], "agreement": {"margin": 0.02, "r²SCAN+rVV10 against RPBE": {"on_each_member's_sign": {"agree": 2, "disagree": 0}, "on_each_pair's_order": {"agree": 1, "disagree": 0}, "mean_difference": 0.085, "mean_absolute_difference_as_percent_of_the_mean_size": 34.2, "mean_absolute_difference_in_changes_between_members_as_percent_of_their_mean_size": 38.2}}}, {"quantity": "adsorption energy, in eV", "methods_and_checks": ["Plane-wave PAW in the DFT code. Sites and paths were searched on a learned potential that was corrected to each member's first method, and were converged in every semilocal one, while any hybrid's values are single points. An adsorption energy is from the clean slab and the free atom, and is negative where the atom binds. Against 26 measured adsorption energies of metal atoms, nearly all on metals, r²SCAN+rVV10's median error is 26% (0.53 eV; always guessing the measured median gives 15%), and it binds too strongly in 21. That misses our mark of 10%."], "members": [{"member": "Fe(100)", "RPBE": -2.091, "r²SCAN+rVV10": -2.853}, {"member": "Fe(110)", "RPBE": -2.296, "r²SCAN+rVV10": -3.172}], "agreement": {"margin": 0.02, "r²SCAN+rVV10 against RPBE": {"on_each_member's_sign": {"agree": 2, "disagree": 0}, "on_each_pair's_order": {"agree": 1, "disagree": 0}, "mean_difference": -0.819, "mean_absolute_difference_as_percent_of_the_mean_size": 37.3, "mean_absolute_difference_in_changes_between_members_as_percent_of_their_mean_size": 55.6}}}]}